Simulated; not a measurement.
{"series": "A free film of wurtzite (P6₃mc) GaN with (0001) faces, at its crystal's own lattice, bare", "what_changes": "the thickness", "about": "These values are gathered from the members' own records, and the series may have further members that aren't given here. A pair of members is compared in the methods that have both. The methods disagree on it if two put it in opposite orders, each by more than any stated margin, and it's otherwise too close to tell if one is within that margin. Signs are counted likewise. A percentage is null where the mean size is within the margin. Agreement between methods doesn't show that they're right.", "quantities": [{"quantity": "the film's energy over the compound's usual crystal, in meV per cation", "methods_and_checks": ["Single points, in VASP unless another code is named, on r²SCAN+rVV10 structures that the learned potential PET-MAD searched, at 0 K with static nuclei. One-shot HSE06 is HSE06's energy and levels on r²SCAN+rVV10's orbitals, without self-consistency. r²SCAN+rVV10's bare surface energies, as means over Wulff shapes, against 17 measured on oxides, nearly all by calorimetry on powders: 28% off on average (our mark is 25%), and 7 are too large in size; the changes between them are 79% off (mark 50%), and 37 of 49 go the right way. This missed our marks. The measurements disagree too: monoclinic ZrO2 has 3.45 J/m² by its heat of solution (Radha et al., 2009), and 1.93 by that of adsorbing water (Drazin and Castro, 2015). r²SCAN+rVV10's shifts of the outer atoms, against 18 from diffraction on TiO2, Al2O3, MgO and ZnO: 64% off on average (our mark is 40%), and 12 are too large in size; 16 of 18 have the right sign. This missed our marks. A search with twice the effort, from another seed, found a lower form, by over 0.02 J/m², in 0 of 40 bare films that keep their phase. The largest gain was 0.00 J/m², or 0% of their mean surface energy. The records give the forms so found, but a film with no such start may have missed as much."], "members": [{"member": "2 layers", "note": "It has left its phase, as it was cut.", "r²SCAN+rVV10": 864.3, "r²SCAN": 752.6, "PBEsol": 700.7, "LDA": 755.5, "one-shot HSE06": 668.5, "HSE06": 667.6}, {"member": "3 layers", "note": "It has left its phase, as it was cut, and its middle fits the layered hexagonal (P6₃/mmc) crystal.", "r²SCAN+rVV10": 779.4, "r²SCAN": 703.1, "PBEsol": 652.4, "LDA": 684.0, "one-shot HSE06": 637.2, "HSE06": 636.2}, {"member": "4 layers", "note": "It has left its phase, as it was cut, and its middle fits the layered hexagonal (P6₃/mmc) crystal.", "r²SCAN+rVV10": 734.3, "r²SCAN": 677.3, "PBEsol": 627.5, "LDA": 648.5, "one-shot HSE06": 620.2, "HSE06": 619.2}, {"member": "5 layers", "note": "A film that we count as having left this phase is 0.23 J/m² lower in r²SCAN+rVV10. Its faces have over 11 μC/cm² of uncancelled charge. The gap of the film is closed in r²SCAN+rVV10, so electrons may have moved between its faces or into empty states. Its k-mesh is then too coarse, so its energies and the vacuum's step are unsure, and no band edge is given. Any faces with which it leaves its phase are passed over, so its faces needn't be those that it has at other thicknesses.", "r²SCAN+rVV10": 756.7, "r²SCAN": 710.8, "PBEsol": 664.7, "LDA": 694.6}, {"member": "6 layers", "note": "Its faces have over 11 μC/cm² of uncancelled charge. The gap of the film is closed in r²SCAN+rVV10, so electrons may have moved between its faces or into empty states. Its k-mesh is then too coarse, so its energies and the vacuum's step are unsure, and no band edge is given.", "r²SCAN+rVV10": 640.7, "r²SCAN": 602.4, "PBEsol": 563.6, "LDA": 588.9}, {"member": "7 layers", "note": "Its faces have over 11 μC/cm² of uncancelled charge. The gap of the film is closed in r²SCAN+rVV10, so electrons may have moved between its faces or into empty states. Its k-mesh is then too coarse, so its energies and the vacuum's step are unsure, and no band edge is given.", "r²SCAN+rVV10": 553.4, "r²SCAN": 520.8, "PBEsol": 487.1, "LDA": 508.0}, {"member": "10 layers", "note": "Its faces have over 11 μC/cm² of uncancelled charge. The relaxation of the film didn't fully settle, and a force of 0.04 eV/Å is left. The gap of the film is closed in r²SCAN+rVV10, so electrons may have moved between its faces or into empty states. Its k-mesh is then too coarse, so its energies and the vacuum's step are unsure, and no band edge is given.", "r²SCAN+rVV10": 391.0, "r²SCAN": 368.0, "PBEsol": 344.3, "LDA": 359.4}], "agreement": {"margin": 3.0, "all methods": {"on_each_member's_sign": {"agree": 7, "disagree": 0}, "on_each_pair's_order": {"agree": 20, "disagree": 1}}, "r²SCAN against r²SCAN+rVV10": {"on_each_member's_sign": {"agree": 7, "disagree": 0}, "on_each_pair's_order": {"agree": 20, "disagree": 1}, "mean_difference": -55.0, "mean_absolute_difference_as_percent_of_the_mean_size": 8.2, "mean_absolute_difference_in_changes_between_members_as_percent_of_their_mean_size": 18.7}, "PBEsol against r²SCAN+rVV10": {"on_each_member's_sign": {"agree": 7, "disagree": 0}, "on_each_pair's_order": {"agree": 20, "disagree": 1}, "mean_difference": -97.1, "mean_absolute_difference_as_percent_of_the_mean_size": 14.4, "mean_absolute_difference_in_changes_between_members_as_percent_of_their_mean_size": 25.2}, "LDA against r²SCAN+rVV10": {"on_each_member's_sign": {"agree": 7, "disagree": 0}, "on_each_pair's_order": {"agree": 20, "disagree": 1}, "mean_difference": -68.7, "mean_absolute_difference_as_percent_of_the_mean_size": 10.2, "mean_absolute_difference_in_changes_between_members_as_percent_of_their_mean_size": 18.4}, "one-shot HSE06 against r²SCAN+rVV10": {"on_each_member's_sign": {"agree": 3, "disagree": 0}, "on_each_pair's_order": {"agree": 3, "disagree": 0}, "mean_difference": -151.0, "mean_absolute_difference_as_percent_of_the_mean_size": 19.0, "mean_absolute_difference_in_changes_between_members_as_percent_of_their_mean_size": 62.8}, "HSE06 against r²SCAN+rVV10": {"on_each_member's_sign": {"agree": 3, "disagree": 0}, "on_each_pair's_order": {"agree": 3, "disagree": 0}, "mean_difference": -152.0, "mean_absolute_difference_as_percent_of_the_mean_size": 19.1, "mean_absolute_difference_in_changes_between_members_as_percent_of_their_mean_size": 62.8}}}, {"quantity": "the film's gap, in eV", "methods_and_checks": ["Single points, in VASP unless another code is named, on r²SCAN+rVV10 structures that the learned potential PET-MAD searched, at 0 K with static nuclei. One-shot HSE06 is HSE06's energy and levels on r²SCAN+rVV10's orbitals, without self-consistency. The crystals' ionisation energies in HSE06, one-shot or self-consistent, against 9 from photoemission on oxides and GaN: 7% off on average (our mark is 10%), and 3 are too large in size; the changes between them are 71% off (mark 50%), and 24 of 27 go the right way. This missed our marks. A search with twice the effort, from another seed, found a lower form, by over 0.02 J/m², in 0 of 40 bare films that keep their phase. The largest gain was 0.00 J/m², or 0% of their mean surface energy. The records give the forms so found, but a film with no such start may have missed as much. One-shot gaps are wider than self-consistent ones by 10% in TiO2, 32% in CeO2, and within 5% of them in our other compounds that had both."], "members": [{"member": "2 layers", "note": "It has left its phase, as it was cut.", "r²SCAN+rVV10": 2.96, "one-shot HSE06": 3.85, "HSE06": 3.85}, {"member": "3 layers", "note": "It has left its phase, as it was cut, and its middle fits the layered hexagonal (P6₃/mmc) crystal.", "r²SCAN+rVV10": 2.81, "one-shot HSE06": 3.68, "HSE06": 3.68}, {"member": "4 layers", "note": "It has left its phase, as it was cut, and its middle fits the layered hexagonal (P6₃/mmc) crystal.", "r²SCAN+rVV10": 2.76, "one-shot HSE06": 3.63, "HSE06": 3.64}, {"member": "5 layers", "note": "A film that we count as having left this phase is 0.23 J/m² lower in r²SCAN+rVV10. Its faces have over 11 μC/cm² of uncancelled charge. The gap of the film is closed in r²SCAN+rVV10, so electrons may have moved between its faces or into empty states. Its k-mesh is then too coarse, so its energies and the vacuum's step are unsure, and no band edge is given. Any faces with which it leaves its phase are passed over, so its faces needn't be those that it has at other thicknesses."}, {"member": "6 layers", "note": "Its faces have over 11 μC/cm² of uncancelled charge. The gap of the film is closed in r²SCAN+rVV10, so electrons may have moved between its faces or into empty states. Its k-mesh is then too coarse, so its energies and the vacuum's step are unsure, and no band edge is given."}, {"member": "7 layers", "note": "Its faces have over 11 μC/cm² of uncancelled charge. The gap of the film is closed in r²SCAN+rVV10, so electrons may have moved between its faces or into empty states. Its k-mesh is then too coarse, so its energies and the vacuum's step are unsure, and no band edge is given."}, {"member": "10 layers", "note": "Its faces have over 11 μC/cm² of uncancelled charge. The relaxation of the film didn't fully settle, and a force of 0.04 eV/Å is left. The gap of the film is closed in r²SCAN+rVV10, so electrons may have moved between its faces or into empty states. Its k-mesh is then too coarse, so its energies and the vacuum's step are unsure, and no band edge is given."}], "agreement": {"margin": 0.05, "all methods": {"on_each_member's_sign": {"agree": 3, "disagree": 0}, "on_each_pair's_order": {"agree": 2, "disagree": 0, "too_close_to_tell": 1}}, "one-shot HSE06 against r²SCAN+rVV10": {"on_each_member's_sign": {"agree": 3, "disagree": 0}, "on_each_pair's_order": {"agree": 2, "disagree": 0, "too_close_to_tell": 1}, "mean_difference": 0.877, "mean_absolute_difference_as_percent_of_the_mean_size": 30.8, "mean_absolute_difference_in_changes_between_members_as_percent_of_their_mean_size": 10.0}, "HSE06 against r²SCAN+rVV10": {"on_each_member's_sign": {"agree": 3, "disagree": 0}, "on_each_pair's_order": {"agree": 2, "disagree": 0, "too_close_to_tell": 1}, "mean_difference": 0.88, "mean_absolute_difference_as_percent_of_the_mean_size": 30.9, "mean_absolute_difference_in_changes_between_members_as_percent_of_their_mean_size": 10.0}}}, {"quantity": "the vacuum's level beside the polarisation's negative face, over that beside its positive one, in eV", "methods_and_checks": ["Single points, in VASP unless another code is named, on r²SCAN+rVV10 structures that the learned potential PET-MAD searched, at 0 K with static nuclei. One-shot HSE06 is HSE06's energy and levels on r²SCAN+rVV10's orbitals, without self-consistency. It hasn't been checked against measurements. A search with twice the effort, from another seed, found a lower form, by over 0.02 J/m², in 0 of 40 bare films that keep their phase. The largest gain was 0.00 J/m², or 0% of their mean surface energy. The records give the forms so found, but a film with no such start may have missed as much."], "members": [{"member": "2 layers", "note": "It has left its phase, as it was cut.", "r²SCAN+rVV10": 0.0, "r²SCAN": 0.0, "PBEsol": 0.0, "LDA": 0.0}, {"member": "3 layers", "note": "It has left its phase, as it was cut, and its middle fits the layered hexagonal (P6₃/mmc) crystal.", "r²SCAN+rVV10": 0.0, "r²SCAN": 0.0, "PBEsol": 0.0, "LDA": 0.0}, {"member": "4 layers", "note": "It has left its phase, as it was cut, and its middle fits the layered hexagonal (P6₃/mmc) crystal.", "r²SCAN+rVV10": -0.01, "r²SCAN": -0.01, "PBEsol": -0.01, "LDA": -0.01}, {"member": "5 layers", "note": "A film that we count as having left this phase is 0.23 J/m² lower in r²SCAN+rVV10. Its faces have over 11 μC/cm² of uncancelled charge. The gap of the film is closed in r²SCAN+rVV10, so electrons may have moved between its faces or into empty states. Its k-mesh is then too coarse, so its energies and the vacuum's step are unsure, and no band edge is given. Any faces with which it leaves its phase are passed over, so its faces needn't be those that it has at other thicknesses.", "r²SCAN+rVV10": 2.46, "r²SCAN": 2.51, "PBEsol": 2.37, "LDA": 2.51}, {"member": "6 layers", "note": "Its faces have over 11 μC/cm² of uncancelled charge. The gap of the film is closed in r²SCAN+rVV10, so electrons may have moved between its faces or into empty states. Its k-mesh is then too coarse, so its energies and the vacuum's step are unsure, and no band edge is given.", "r²SCAN+rVV10": 2.36, "r²SCAN": 2.26, "PBEsol": 2.33, "LDA": 2.37}, {"member": "7 layers", "note": "Its faces have over 11 μC/cm² of uncancelled charge. The gap of the film is closed in r²SCAN+rVV10, so electrons may have moved between its faces or into empty states. Its k-mesh is then too coarse, so its energies and the vacuum's step are unsure, and no band edge is given.", "r²SCAN+rVV10": 2.24, "r²SCAN": 2.3, "PBEsol": 2.16, "LDA": 2.27}, {"member": "10 layers", "note": "Its faces have over 11 μC/cm² of uncancelled charge. The relaxation of the film didn't fully settle, and a force of 0.04 eV/Å is left. The gap of the film is closed in r²SCAN+rVV10, so electrons may have moved between its faces or into empty states. Its k-mesh is then too coarse, so its energies and the vacuum's step are unsure, and no band edge is given.", "r²SCAN+rVV10": 2.11, "r²SCAN": 1.58, "PBEsol": 1.92, "LDA": 2.18}], "agreement": {"margin": 0.05, "all methods": {"on_each_member's_sign": {"agree": 4, "disagree": 0, "too_close_to_tell": 3}, "on_each_pair's_order": {"agree": 16, "disagree": 0, "too_close_to_tell": 5}}, "r²SCAN against r²SCAN+rVV10": {"on_each_member's_sign": {"agree": 4, "disagree": 0, "too_close_to_tell": 3}, "on_each_pair's_order": {"agree": 17, "disagree": 0, "too_close_to_tell": 4}, "mean_difference": -0.0743, "mean_absolute_difference_as_percent_of_the_mean_size": 8.1, "mean_absolute_difference_in_changes_between_members_as_percent_of_their_mean_size": 14.4}, "PBEsol against r²SCAN+rVV10": {"on_each_member's_sign": {"agree": 4, "disagree": 0, "too_close_to_tell": 3}, "on_each_pair's_order": {"agree": 17, "disagree": 0, "too_close_to_tell": 4}, "mean_difference": -0.0557, "mean_absolute_difference_as_percent_of_the_mean_size": 4.2, "mean_absolute_difference_in_changes_between_members_as_percent_of_their_mean_size": 5.8}, "LDA against r²SCAN+rVV10": {"on_each_member's_sign": {"agree": 4, "disagree": 0, "too_close_to_tell": 3}, "on_each_pair's_order": {"agree": 18, "disagree": 0, "too_close_to_tell": 3}, "mean_difference": 0.0229, "mean_absolute_difference_as_percent_of_the_mean_size": 1.7, "mean_absolute_difference_in_changes_between_members_as_percent_of_their_mean_size": 2.4}}}, {"quantity": "the polar shift in the film's middle, as a percentage of the crystal's", "methods_and_checks": ["Single points, in VASP unless another code is named, on r²SCAN+rVV10 structures that the learned potential PET-MAD searched, at 0 K with static nuclei. One-shot HSE06 is HSE06's energy and levels on r²SCAN+rVV10's orbitals, without self-consistency. It hasn't been checked against measurements. A search with twice the effort, from another seed, found a lower form, by over 0.02 J/m², in 0 of 40 bare films that keep their phase. The largest gain was 0.00 J/m², or 0% of their mean surface energy. The records give the forms so found, but a film with no such start may have missed as much."], "members": [{"member": "2 layers", "note": "It has left its phase, as it was cut."}, {"member": "3 layers", "note": "It has left its phase, as it was cut, and its middle fits the layered hexagonal (P6₃/mmc) crystal."}, {"member": "4 layers", "note": "It has left its phase, as it was cut, and its middle fits the layered hexagonal (P6₃/mmc) crystal."}, {"member": "5 layers", "note": "A film that we count as having left this phase is 0.23 J/m² lower in r²SCAN+rVV10. Its faces have over 11 μC/cm² of uncancelled charge. The gap of the film is closed in r²SCAN+rVV10, so electrons may have moved between its faces or into empty states. Its k-mesh is then too coarse, so its energies and the vacuum's step are unsure, and no band edge is given. Any faces with which it leaves its phase are passed over, so its faces needn't be those that it has at other thicknesses.", "r²SCAN+rVV10": 83.0}, {"member": "6 layers", "note": "Its faces have over 11 μC/cm² of uncancelled charge. The gap of the film is closed in r²SCAN+rVV10, so electrons may have moved between its faces or into empty states. Its k-mesh is then too coarse, so its energies and the vacuum's step are unsure, and no band edge is given.", "r²SCAN+rVV10": 89.0}, {"member": "7 layers", "note": "Its faces have over 11 μC/cm² of uncancelled charge. The gap of the film is closed in r²SCAN+rVV10, so electrons may have moved between its faces or into empty states. Its k-mesh is then too coarse, so its energies and the vacuum's step are unsure, and no band edge is given.", "r²SCAN+rVV10": 91.0}, {"member": "10 layers", "note": "Its faces have over 11 μC/cm² of uncancelled charge. The relaxation of the film didn't fully settle, and a force of 0.04 eV/Å is left. The gap of the film is closed in r²SCAN+rVV10, so electrons may have moved between its faces or into empty states. Its k-mesh is then too coarse, so its energies and the vacuum's step are unsure, and no band edge is given.", "r²SCAN+rVV10": 95.0}]}]}